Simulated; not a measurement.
{"property": "hyperfine couplings of a paramagnetic defect, as ESR and ENDOR would see them", "host": "monoclinic HfO₂", "formula": "HfO2", "defect": "S on a site of O next to Y on a site of Hf", "symbol": "S_O–Y_Hf", "charge": 0, "spin_S": "1/2", "lies_on": "site 2 of O's 2 kinds (3 Hf at a mean 2.08 Å in the crystal)", "method": "Every coupling is calculated by DFT, and not measured, in the plane-wave PAW program VASP 6.6.1 (a patched build), with the tensors as in Szász, Hornos, Marsman and Gali (Phys. Rev. B 88, 075202). Each is under its method's name: the screened hybrid HSE06; DD-PBE0, an unscreened hybrid with a share of 1/ε∞ = 0.22 of exact exchange (with ε∞ from r²SCAN in our DFT code); the meta-GGA r²SCAN; or the GGA PBEsol. With less exact exchange a trapped carrier tends to spread further. The cell has 144 sites, on r²SCAN's lattice from our DFT code, with the Γ point alone, a cutoff of 400 eV and the PAW files Hf_sv, O, S_GW and Y_sv. The starting structure and the spin came from an earlier search over sites, shapes and spins, in r²SCAN and HSE06 in our DFT code. HSE06 relaxed it at that spin, aiming at forces under 0.05 eV/Å. Each method was then made self-consistent at that one structure and spin, from HSE06's orbitals. The contact term includes VASP's perturbative term for the core's polarisation at O, which VASP finds with a GGA's potential in every method. It leaves out the frozen core's polarisation at Hf, S and Y. No quadrupole coupling is given for Hf, as the field gradient there depends too much on the PAW file or on spin–orbit coupling. The calculation is scalar-relativistic, with no spin–orbit coupling, and so has no g shift and no orbital term. It has no vibrations either. Nuclear spins, moments and abundances are from EasySpin's table, after Stone (IAEA INDC(NDS)-0658 and 0650).", "lab_check": "For nuclei other than transition-metal guests' own, the method passed its check against 73 measured couplings of 45 centres: HSE06's median error in a coupling's size was 7%, with 65 within 30%. DD-PBE0's was 7%, r²SCAN's 10% and PBEsol's 19%. HSE06's median error in 16 measured quadrupole couplings' sizes was 8%, and 58 of 71 centres had the point group of their source's model. Signs weren't checked, and many of the measured values were read from abstracts or from others' tables. Another 8 measured centres have no finished calculation.", "known_error": "In tests in HSE06 on a few centres, the largest coupling of the atom with the most spin changed by up to 7% in a cell twice as large (5 centres, in SiC, AlN, Si₃N₄ and HfO₂), by up to 3% with a higher cutoff and finer grids (9 centres), and by under 1% when relaxed further (10). In the first two of those tests, weaker couplings changed by up to 11% and 6%. All of those were at the Γ point. For five more centres in smaller cells of InGaZnO₄, In₂O₃ and ZnO, three of them at a mean-value point, the higher cutoff and finer grids changed none by over 4%. In narrower gaps the spin reaches further, and the errors are larger: for Se⁺ in Si, in PBEsol, 512 sites on a mesh changed the nearest Si's coupling by about 20%, and a weaker one by over a factor of two. Each PAW file was tested on a few small radicals or free ions, against all-electron X2C in PySCF in the same functional, with the coupling's operator by our own code. Each isotope below has VASP's error in a for the worst test with s-like spin, and for the worst with pure p or d spin, whose a comes from polarisation alone, where there was such a test. Those errors are percentages of the all-electron HSE06 value, and a positive one lies on the side away from zero. With p or d spin, much of r²SCAN's and PBEsol's difference from HSE06 in a is this error in the core's treatment, so b and the atoms' spins compare the functionals more fairly. The field gradients weren't tested in that way. Quadrupole couplings of B, Zn, Ga, Ge and In may be somewhat off. Searching 61 defects again, with three times the random moves, found a lower state at 7 of their 183 stable charges (4%).", "definitions": "Couplings are for H = S·A·I, with the state's whole spin S, and include the sign of the isotope's magnetic moment. The isotropic part a is the contact term. The axial part b is half of the dipolar principal value of largest size, so an axial tensor has a + 2b along its axis and a − b across it. At g = 2, 28.0 MHz splits a line by 1 mT. Vzz is the electric field gradient's principal value of largest size, and η is |Vxx − Vyy|/|Vzz|. In the methods other than HSE06, b and Vzz are from the principal values whose axes lie nearest to HSE06's. An atom's spin is the net spin, in electrons, of all the space that is nearer to it than to any other atom, so a vacancy's is shared among its neighbours. The parts by angular momentum are those within its PAW sphere, which misses much of a diffuse orbital and can take in some of a neighbour's. Places are in Å from the defect's middle. They and the axes are in the Cartesian frame of the primitive cell below. A small v is a vacancy.", "notes": ["In the search this charge was never the lowest, at any Fermi level in the gap, so it would be seen only out of equilibrium, as after light or irradiation.", "A list of an atom's neighbours stops at twelve, so more can lie within its range of lengths."], "structure_in_HSE06": {"in_words": "One S lies between the sites, with 8 O at 2.35 to 2.99 Å, 3 Hf at 2.44 to 2.76 Å and 1 Y at 2.90 Å. One Y lies on a 7-fold site of Hf, with 6 O at 2.16 to 2.32 Å and 1 S at 2.90 Å. A 3-fold site of O is empty, 1.03 Å from the S and 2.20 Å from the Y. Those two atoms are 2.90 Å apart.", "atoms_as_element_x_y_z_spin": ["S 0.08 0.05 1.25 0.56", "Y -0.41 0.33 -1.60 0.02", "O 0.78 -1.35 -2.24 0.00", "O 1.48 1.33 -1.18 0.02", "O -1.12 1.82 -3.04 0.00", "O -1.55 1.89 -0.31 0.04", "O -1.99 -0.96 -0.50 0.00", "O -1.59 -0.81 -3.24 0.00", "Hf -1.04 -2.11 1.11 0.01", "O -0.20 -1.42 3.06 0.28", "Hf 2.34 0.82 0.64 0.00", "O 1.05 2.42 1.25 0.03", "O 0.85 -2.92 1.28 0.00", "Hf -1.28 0.29 3.64 -0.01", "O -2.51 -0.82 2.09 0.00", "O -1.98 1.77 2.28 0.00", "O 2.77 -0.75 2.04 0.01", "O 0.46 1.35 3.92 0.00"]}, "spin_on_all_atoms_by_element": {"HSE06": {"Hf": 0.0, "O": 0.42, "S": 0.56, "Y": 0.02}, "DD-PBE0": {"Hf": 0.0, "O": 0.42, "S": 0.56, "Y": 0.02}, "r²SCAN": {"Hf": 0.0, "O": 0.44, "S": 0.54, "Y": 0.02}, "PBEsol": {"Hf": 0.02, "O": 0.46, "S": 0.5, "Y": 0.02}}, "isotopes": {"³³S": {"I": "3/2", "γ/2π_MHz/T": 3.272, "Q_barn": -0.0678, "natural_abundance_percent": 0.76, "tests_on_radicals": {"with s-like spin": {"all_electron_a_in_HSE06_MHz": 230, "VASP's_error_percent": {"HSE06": 1, "r²SCAN": -3, "PBEsol": 3}}, "with pure p spin": {"all_electron_a_in_HSE06_MHz": 34.3, "VASP's_error_percent": {"HSE06": -1, "r²SCAN": -18, "PBEsol": 18}}, "VASP's_error_in_b_in_HSE06_percent": 0}}, "⁸⁹Y": {"I": "1/2", "γ/2π_MHz/T": -2.095, "natural_abundance_percent": 100.0, "tests_on_radicals": {"with pure d spin": "none", "with s-like spin": {"all_electron_a_in_HSE06_MHz": -782, "VASP's_error_percent": {"HSE06": 3, "r²SCAN": 4, "PBEsol": 3}}, "VASP's_error_in_b_in_HSE06_percent": 8}}, "¹⁷O": {"I": "5/2", "γ/2π_MHz/T": -5.774, "Q_barn": -0.0256, "natural_abundance_percent": 0.038, "tests_on_radicals": {"with s-like spin": {"all_electron_a_in_HSE06_MHz": -275, "VASP's_error_percent": {"HSE06": 3, "r²SCAN": 15, "PBEsol": 6}}, "with pure p spin": {"all_electron_a_in_HSE06_MHz": -58.8, "VASP's_error_percent": {"HSE06": 5, "r²SCAN": 69, "PBEsol": 19}}, "VASP's_error_in_b_in_HSE06_percent": 2}}, "¹⁷⁷Hf": {"I": "7/2", "γ/2π_MHz/T": 1.728, "Q_barn": 3.37, "natural_abundance_percent": 18.6, "tests_on_radicals": {"with pure d spin": "none", "with s-like spin": {"all_electron_a_in_HSE06_MHz": 511, "VASP's_error_percent": {"HSE06": 10, "r²SCAN": 10, "PBEsol": 12}}, "VASP's_error_in_b_in_HSE06_percent": -7}}}, "about_the_shells": "No symmetry was imposed on the runs. The approximate point group has those of the crystal's operations that keep the nearby atoms within 0.07 Å (0.2 Å in a flexible network, if its bonds match), and the main spins and their couplings within 15%, in HSE06 or on a mesh if one was run. Spins and tensors are averaged over it, since the supercell and its k-point often have less symmetry than the defect. Where they split like nuclei by more than that, the group found is too low. A shell is the nuclei of one element that lie about as far from the defect's middle and whose principal values match within about 5% of the largest, by symmetry or by chance. Its values are their mean, and its place, neighbours and axis are those of one of them. Only the defect's own atoms, those with the most spin and the most strongly coupled are given, and none that lies nearly as close to the defect's image in the next cell. The values are for one frozen structure, whose spin can be gathered on fewer atoms than ESR finds. A real centre that hops or tunnels between like distortions shows their average, and one on another of the host's sites may differ.", "approximate_point_group": "C1", "shells": [{"nucleus": "³³S", "count": 1, "role": "the defect's own and the one with the most spin in HSE06", "place_Å": "0.08 0.05 1.25", "neighbours": "2 O at 2.35 to 2.56 Å, 3 Hf at 2.44 to 2.76 Å and 1 Y at 2.90 Å", "spin_on_each_atom": {"HSE06": 0.56, "DD-PBE0": 0.556, "r²SCAN": 0.541, "PBEsol": 0.504}, "spin_in_its_sphere_in_HSE06": {"s": 0.014, "p": 0.368, "d": 0.005}, "isotropic_a_MHz": {"HSE06": 30.0, "DD-PBE0": 27.2, "r²SCAN": 52.1, "PBEsol": 27.8}, "axial_b_MHz": {"HSE06": 60.0, "DD-PBE0": 59.5, "r²SCAN": 57.3, "PBEsol": 53.6}, "principal_values_in_HSE06_MHz": [150, -30.2, -29.7], "axis_of_b_in_HSE06": "-0.23 0.69 -0.68", "quadrupole_coupling_eQVzz/h_MHz": {"HSE06": -31.5, "DD-PBE0": -31.2, "r²SCAN": -29.2, "PBEsol": -27.7}, "η_in_HSE06": 0.13}, {"nucleus": "⁸⁹Y", "count": 1, "role": "the defect's own", "place_Å": "-0.41 0.33 -1.60", "from_the_nearest_atom_with_the_most_spin_Å": 2.9, "neighbours": "6 O at 2.16 to 2.32 Å and 1 S at 2.90 Å", "spin_on_each_atom": {"HSE06": 0.021, "DD-PBE0": 0.021, "r²SCAN": 0.02, "PBEsol": 0.021}, "spin_in_its_sphere_in_HSE06": {"s": 0.001, "p": 0.008, "d": 0.012, "f": 0.002}, "isotropic_a_MHz": {"HSE06": -4.62, "DD-PBE0": -4.56, "r²SCAN": -4.28, "PBEsol": -3.79}, "axial_b_MHz": {"HSE06": -1.64, "DD-PBE0": -1.65, "r²SCAN": -1.75, "PBEsol": -1.57}, "principal_values_in_HSE06_MHz": [-7.91, -3.02, -2.94], "axis_of_b_in_HSE06": "0.26 -0.22 0.94"}, {"nucleus": "¹⁷O", "count": 1, "place_Å": "-0.20 -1.42 3.06", "from_the_nearest_atom_with_the_most_spin_Å": 2.35, "neighbours": "3 Hf at 2.06 to 2.24 Å and 1 S at 2.35 Å", "spin_on_each_atom": {"HSE06": 0.279, "DD-PBE0": 0.277, "r²SCAN": 0.273, "PBEsol": 0.26}, "spin_in_its_sphere_in_HSE06": {"s": 0.008, "p": 0.242}, "isotropic_a_MHz": {"HSE06": -54.7, "DD-PBE0": -52.3, "r²SCAN": -65.0, "PBEsol": -36.1}, "core's_part_of_a_in_HSE06_MHz": 40.4, "axial_b_MHz": {"HSE06": -47.0, "DD-PBE0": -46.6, "r²SCAN": -45.6, "PBEsol": -41.5}, "principal_values_in_HSE06_MHz": [-149, -8.14, -7.32], "axis_of_b_in_HSE06": "-0.28 -0.60 0.75", "quadrupole_coupling_eQVzz/h_MHz": {"HSE06": -3.16, "DD-PBE0": -3.15, "r²SCAN": -3.08, "PBEsol": -2.84}, "η_in_HSE06": 0.29}, {"nucleus": "¹⁷O", "count": 1, "place_Å": "-1.55 1.89 -0.31", "from_the_nearest_atom_with_the_most_spin_Å": 2.92, "neighbours": "3 Hf at 2.11 to 2.24 Å and 1 Y at 2.32 Å", "spin_on_each_atom": {"HSE06": 0.038, "DD-PBE0": 0.039, "r²SCAN": 0.041, "PBEsol": 0.045}, "spin_in_its_sphere_in_HSE06": {"s": 0.002, "p": 0.028}, "isotropic_a_MHz": {"HSE06": -13.0, "DD-PBE0": -12.7, "r²SCAN": -14.9, "PBEsol": -10.4}, "core's_part_of_a_in_HSE06_MHz": 4.59, "axial_b_MHz": {"HSE06": -5.71, "DD-PBE0": -5.78, "r²SCAN": -6.33, "PBEsol": -6.44}, "principal_values_in_HSE06_MHz": [-24.4, -7.31, -7.27], "axis_of_b_in_HSE06": "-0.59 0.65 -0.48", "quadrupole_coupling_eQVzz/h_MHz": {"HSE06": 0.44, "DD-PBE0": 0.45, "r²SCAN": 0.51, "PBEsol": 0.5}, "η_in_HSE06": 0.3}, {"nucleus": "¹⁷O", "count": 1, "place_Å": "1.05 2.42 1.25", "from_the_nearest_atom_with_the_most_spin_Å": 2.56, "neighbours": "3 Hf at 2.08 to 2.15 Å", "spin_on_each_atom": {"HSE06": 0.032, "DD-PBE0": 0.033, "r²SCAN": 0.037, "PBEsol": 0.042}, "spin_in_its_sphere_in_HSE06": {"s": 0.001, "p": 0.026}, "isotropic_a_MHz": {"HSE06": -8.03, "DD-PBE0": -7.78, "r²SCAN": -9.41, "PBEsol": -6.26}, "core's_part_of_a_in_HSE06_MHz": 4.31, "axial_b_MHz": {"HSE06": -5.47, "DD-PBE0": -5.58, "r²SCAN": -6.32, "PBEsol": -6.64}, "principal_values_in_HSE06_MHz": [-19.0, -2.67, -2.44], "axis_of_b_in_HSE06": "0.57 0.78 0.27", "quadrupole_coupling_eQVzz/h_MHz": {"HSE06": -1.4, "DD-PBE0": -1.36, "r²SCAN": -1.23, "PBEsol": -1.12}, "η_in_HSE06": 0.88}, {"nucleus": "¹⁷⁷Hf", "count": 1, "place_Å": "2.34 0.82 0.64", "from_the_nearest_atom_with_the_most_spin_Å": 2.46, "neighbours": "6 O at 2.07 to 2.19 Å and 1 S at 2.46 Å", "spin_on_each_atom": {"HSE06": -0.001, "DD-PBE0": -0.001, "r²SCAN": -0.002, "PBEsol": 0.002}, "spin_in_its_sphere_in_HSE06": {"p": -0.001, "d": -0.002}, "isotropic_a_MHz": {"HSE06": -13.5, "DD-PBE0": -13.2, "r²SCAN": -16.4, "PBEsol": -10.6}, "axial_b_MHz": {"HSE06": -0.69, "DD-PBE0": -0.67, "r²SCAN": -0.82, "PBEsol": -0.47}, "principal_values_in_HSE06_MHz": [-14.9, -13.1, -12.5], "axis_of_b_in_HSE06": "0.77 0.50 -0.40"}, {"nucleus": "¹⁷⁷Hf", "count": 1, "place_Å": "-1.04 -2.11 1.11", "from_the_nearest_atom_with_the_most_spin_Å": 2.44, "neighbours": "6 O at 2.05 to 2.24 Å and 1 S at 2.44 Å", "spin_on_each_atom": {"HSE06": 0.011, "DD-PBE0": 0.011, "r²SCAN": 0.012, "PBEsol": 0.015}, "spin_in_its_sphere_in_HSE06": {"p": 0.001, "d": 0.006}, "isotropic_a_MHz": {"HSE06": 6.89, "DD-PBE0": 7.19, "r²SCAN": 7.61, "PBEsol": 8.64}, "axial_b_MHz": {"HSE06": 2.87, "DD-PBE0": 2.9, "r²SCAN": 2.86, "PBEsol": 3.09}, "principal_values_in_HSE06_MHz": [12.6, 4.37, 3.65], "axis_of_b_in_HSE06": "0.45 0.85 -0.26"}, {"nucleus": "¹⁷⁷Hf", "count": 1, "place_Å": "-1.28 0.29 3.64", "from_the_nearest_atom_with_the_most_spin_Å": 2.76, "neighbours": "7 O at 2.06 to 2.27 Å and 1 S at 2.76 Å", "spin_on_each_atom": {"HSE06": -0.007, "DD-PBE0": -0.006, "r²SCAN": -0.006, "PBEsol": -0.004}, "spin_in_its_sphere_in_HSE06": {"d": -0.006}, "isotropic_a_MHz": {"HSE06": -10.5, "DD-PBE0": -10.3, "r²SCAN": -10.3, "PBEsol": -8.56}, "axial_b_MHz": {"HSE06": 0.31, "DD-PBE0": 0.3, "r²SCAN": 0.29, "PBEsol": 0.22}, "principal_values_in_HSE06_MHz": [-11.1, -10.6, -9.9]}], "agreement_between_methods": {"about": "Each is against HSE06. The overlap is 1 − Σ|s − s′|/Σ(|s| + |s′|) over all atoms, and is 1 where their spins are the same. The counts and the mean are over the shells above that have a principal value of 5 MHz or more in HSE06, and the mean is of the changes' sizes, in the principal value whose axis lies nearest to that of HSE06's largest. DD-PBE0 has nearly HSE06's share of exact exchange in this host, so their agreement is little test.", "DD-PBE0": {"overlap_of_the_atoms'_spins": 0.99, "shells_with_the_same_sign_of_a": "8 of 8", "same_strongest_shell": true, "mean_change_in_the_largest_principal_value_percent": 2}, "r²SCAN": {"overlap_of_the_atoms'_spins": 0.97, "shells_with_the_same_sign_of_a": "8 of 8", "same_strongest_shell": true, "mean_change_in_the_largest_principal_value_percent": 9}, "PBEsol": {"overlap_of_the_atoms'_spins": 0.93, "shells_with_the_same_sign_of_a": "8 of 8", "same_strongest_shell": true, "mean_change_in_the_largest_principal_value_percent": 14}}, "host_crystal": {"space_group": "P2_1/c", "primitive_cell_Å": ["5.1136 0.0000 -0.0068", "0.0000 5.1816 0.0000", "-0.8647 0.0000 5.2237"], "supercell_matrix": [[-1, 2, -1], [1, 2, 1], [2, -1, -1]], "nearest_image_Å": 12.4}, "run_times": ["a rough start in PBEsol or PBEsol+U, an HSE06 relaxation, and the couplings in HSE06 and then in the three other methods, in VASP (144 atoms): 5,820 s on 16 vCPUs (AMD EPYC)."]}